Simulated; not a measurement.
{"formula": "YAg3Ti4O12", "space_group": "Im-3", "property": "magnetic ground state among collinear orders", "method": {"name": "r²SCAN", "program": "dft", "known_error": "On oxides and halides that come out as metals without a U in our tests, it told rightly whether a magnet has a net moment or is an antiferromagnet in 25 of 44, and gave moments to 32 of 38 that have no magnetic order. Its competing phases and elements may have used any of our builds. Put on one zero, their energies agreed within 0.13 meV per atom in nine of ten, but about one magnetic run in fifty ended in another state."}, "notes": ["The moments are spins alone, and a site's is that within a sphere whose radius is about 0.4 of its atom's shortest bond.", "Without a U, r²SCAN can turn an insulating oxide or halide with moments into a metal.", "r²SCAN can give a metal moments that are too large, or that the real one lacks, and can choose the wrong order."], "caution": "Some of these results are doubtful; see the notes after them.", "values": {"magnetic_order": "ferromagnetic", "kind_of_order_is_decided_in_this_method": true, "net_moment_μB_per_formula_unit": 2.0, "magnetisation_T": 0.11, "site_moments_μB": {"Ag": 0.31, "O": 0.09}, "spin_polarisation_at_fermi_level_percent": -100, "whole_band_gap_of_the_insulating_spin_eV": 1.54, "list_of_orders": [{"order": "parallel spins", "energy_meV_per_magnetic_atom": 0}, {"order": "spins opposed in 2/3 of the Ag–Ag pairs at 3.80 Å", "energy_meV_per_magnetic_atom": 4.8}, {"order": "spins opposed in all of the Ag–Ag pairs at 3.80 Å", "energy_meV_per_magnetic_atom": 11.4}, {"order": "spins opposed in 1/3 of the Ag–Ag pairs at 3.80 Å", "energy_meV_per_magnetic_atom": 15.2}]}, "structure": {"cell": {"a": 7.594}, "sites": [["Ag", "6b", 0, 0.5, 0.5], ["Y", "2a", 0, 0, 0], ["Ti", "8c", 0.25, 0.25, 0.25], ["O", "24g", 0, 0.1917, 0.2805]], "relaxed_in": "r²SCAN", "starting_structure": "a calculated one from the Open Quantum Materials Database"}, "ground_state": {"method": "r²SCAN", "program": "dft", "energy_above_hull_meV_per_atom": 44}, "notes_on_the_results": {"notes": ["By their coarse meshes of k-points, the list's energies can be several meV off.", "The polarisation is averaged over about 0.1 eV, and is negative since it favours the minority spin.", "This is the lowest state found from nine collinear starts. The list's distances and energies, per Ag, are from rougher runs with fewer k-points, on the structure relaxed from parallel spins. With the full k-points, and relaxed only where that promised a gain, the best other state lies 4.7 meV per Ag higher. The list leaves out the state without moments, which lies at +64.", "The ground state's Fermi level lies about 0.4 eV below a gap of about 0.8 eV, with 2 holes between them for every 20 atoms. It is a half-metal, with its gap in the majority spin."]}}